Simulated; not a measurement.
{"formula": "NaCu(SO4)F", "space_group": "C2/c", "property": "infrared spectrum", "method": {"name": "r²SCAN, from the harmonic vibrations at Γ and the Born charges, with those charges from Berry phases, and with the electronic permittivity in HSE06", "program": "dft", "known_error": "In our tests of r²SCAN on 200 measured infrared and Raman lines of 41 crystals, half of the frequencies were within 1.6% and nine in ten within 7%, soft ones worst, but no intensity was compared with a measurement; none of those tests was on a magnet."}, "notes": ["In our tests HSE06's electronic permittivity was 5% below the measured one in MnO, and 7 to 25% below PBEsol+U's in four oxides.", "By symmetry, the optical modes are 9Ag + 12Bg, seen in Raman spectra alone; and 11Au + 13Bu, seen in infrared spectra alone.", "Only a few kinds of bond are examined in naming a mode's motion, so it may also stretch others.", "The lines are at their harmonic, transverse frequencies. Stability away from Γ wasn't calculated. Intensities are areas, averaged over directions and for a mole of the formula as it's written. A relative one has the largest as 100, and is null where symmetry forbids the line. Brackets give the direction of the field that is absorbed. Only the main shares of the kinetic energy are given.", "The remaining notes are on the crystal's structure and ground state.", "r²SCAN can choose the wrong magnetic order, or give one to a crystal that really has none."], "caution": "Some of these results are doubtful; see the notes after them.", "values": {"infrared_active_lines": 24, "strongest_line_cm-1": 1106, "its_intensity_km_per_mol": 958, "total_intensity_km_per_mol": 3861, "highest_polar_longitudinal_frequency_cm-1": 1227, "lines": [{"frequency_cm-1": 38, "symmetry": "Bu (⊥ b)", "relative_intensity": 7, "raman_active": false, "kinetic_energy": "Na 86%"}, {"frequency_cm-1": 42, "symmetry": "Bg", "relative_intensity": null, "raman_active": true, "kinetic_energy": "Na 76%, O 15%"}, {"frequency_cm-1": 93, "symmetry": "Bg", "relative_intensity": null, "raman_active": true, "kinetic_energy": "F 45%, Na 23%, O 22%"}, {"frequency_cm-1": 102, "symmetry": "Au (∥ b)", "relative_intensity": 0, "raman_active": false, "kinetic_energy": "Cu 62%, O 36%"}, {"frequency_cm-1": 116, "symmetry": "Bu (⊥ b)", "relative_intensity": 0, "raman_active": false, "kinetic_energy": "Cu 32%, O 30%, Na 30%"}, {"frequency_cm-1": 119, "symmetry": "Ag", "relative_intensity": null, "raman_active": true, "kinetic_energy": "O 65%, S 17%", "motion": "shifts SO₄ groups"}, {"frequency_cm-1": 120, "symmetry": "Bg", "relative_intensity": null, "raman_active": true, "kinetic_energy": "O 39%, Na 35%, F 16%"}, {"frequency_cm-1": 128, "symmetry": "Bu (⊥ b)", "relative_intensity": 10, "raman_active": false, "kinetic_energy": "O 46%, Cu 33%"}, {"frequency_cm-1": 142, "symmetry": "Au (∥ b)", "relative_intensity": 4, "raman_active": false, "kinetic_energy": "O 57%, Cu 41%"}, {"frequency_cm-1": 150, "symmetry": "Bu (⊥ b)", "relative_intensity": 7, "raman_active": false, "kinetic_energy": "Na 45%, Cu 22%, O 15%"}, {"frequency_cm-1": 151, "symmetry": "Bg", "relative_intensity": null, "raman_active": true, "kinetic_energy": "Na 56%, O 37%"}, {"frequency_cm-1": 170, "symmetry": "Bu (⊥ b)", "relative_intensity": 3, "raman_active": false, "kinetic_energy": "O 46%, Cu 44%"}, {"frequency_cm-1": 177, "symmetry": "Bg", "relative_intensity": null, "raman_active": true, "kinetic_energy": "O 59%, S 26%", "motion": "shifts SO₄ groups"}, {"frequency_cm-1": 195, "symmetry": "Bu (⊥ b)", "relative_intensity": 2, "raman_active": false, "kinetic_energy": "F 49%, O 27%, Cu 20%"}, {"frequency_cm-1": 200, "symmetry": "Bg", "relative_intensity": null, "raman_active": true, "kinetic_energy": "O 62%, F 24%"}, {"frequency_cm-1": 211, "symmetry": "Bu (⊥ b)", "relative_intensity": 3, "raman_active": false, "kinetic_energy": "O 40%, F 28%, Cu 22%"}, {"frequency_cm-1": 216, "symmetry": "Au (∥ b)", "relative_intensity": 3, "raman_active": false, "kinetic_energy": "Na 31%, Cu 29%, F 18%"}, {"frequency_cm-1": 230, "symmetry": "Ag", "relative_intensity": null, "raman_active": true, "kinetic_energy": "O 53%, Na 39%"}, {"frequency_cm-1": 257, "symmetry": "Bg", "relative_intensity": null, "raman_active": true, "kinetic_energy": "O 94%", "motion": "turns SO₄ groups"}, {"frequency_cm-1": 257, "symmetry": "Ag", "relative_intensity": null, "raman_active": true, "kinetic_energy": "O 50%, Na 35%"}, {"frequency_cm-1": 269, "symmetry": "Au (∥ b)", "relative_intensity": 0, "raman_active": false, "kinetic_energy": "Cu 42%, Na 30%, O 20%"}, {"frequency_cm-1": 293, "symmetry": "Au (∥ b)", "relative_intensity": 16, "raman_active": false, "kinetic_energy": "Cu 47%, Na 25%, O 19%"}, {"frequency_cm-1": 301, "symmetry": "Bu (⊥ b)", "relative_intensity": 4, "raman_active": false, "kinetic_energy": "O 61%, Cu 33%"}, {"frequency_cm-1": 354, "symmetry": "Ag", "relative_intensity": null, "raman_active": true, "kinetic_energy": "F 79%"}, {"frequency_cm-1": 432, "symmetry": "Ag", "relative_intensity": null, "raman_active": true, "kinetic_energy": "O 96%", "motion": "bends SO₄ groups"}, {"frequency_cm-1": 433, "symmetry": "Au (∥ b)", "relative_intensity": 7, "raman_active": false, "kinetic_energy": "F 44%, O 29%, Cu 26%"}, {"frequency_cm-1": 457, "symmetry": "Au (∥ b)", "relative_intensity": 1, "raman_active": false, "kinetic_energy": "O 71%, Cu 15%", "motion": "bends SO₄ groups"}, {"frequency_cm-1": 478, "symmetry": "Bg", "relative_intensity": null, "raman_active": true, "kinetic_energy": "F 94%", "motion": "stretches Cu–F"}, {"frequency_cm-1": 502, "symmetry": "Ag", "relative_intensity": null, "raman_active": true, "kinetic_energy": "O 95%", "motion": "bends SO₄ groups"}, {"frequency_cm-1": 515, "symmetry": "Au (∥ b)", "relative_intensity": 0, "raman_active": false, "kinetic_energy": "O 90%", "motion": "bends SO₄ groups"}, {"frequency_cm-1": 553, "symmetry": "Bu (⊥ b)", "relative_intensity": 27, "raman_active": false, "kinetic_energy": "F 73%, Cu 20%", "motion": "stretches Cu–F"}, {"frequency_cm-1": 585, "symmetry": "Bu (⊥ b)", "relative_intensity": 5, "raman_active": false, "kinetic_energy": "O 72%, S 22%", "motion": "bends SO₄ groups"}, {"frequency_cm-1": 599, "symmetry": "Bg", "relative_intensity": null, "raman_active": true, "kinetic_energy": "O 80%, S 20%", "motion": "bends SO₄ groups"}, {"frequency_cm-1": 612, "symmetry": "Au (∥ b)", "relative_intensity": 7, "raman_active": false, "kinetic_energy": "O 79%, S 21%", "motion": "bends SO₄ groups"}, {"frequency_cm-1": 614, "symmetry": "Ag", "relative_intensity": null, "raman_active": true, "kinetic_energy": "O 79%, S 20%", "motion": "bends SO₄ groups"}, {"frequency_cm-1": 630, "symmetry": "Bg", "relative_intensity": null, "raman_active": true, "kinetic_energy": "O 78%, S 20%", "motion": "bends SO₄ groups"}, {"frequency_cm-1": 639, "symmetry": "Bu (⊥ b)", "relative_intensity": 7, "raman_active": false, "kinetic_energy": "O 76%, S 21%", "motion": "bends SO₄ groups"}, {"frequency_cm-1": 955, "symmetry": "Au (∥ b)", "relative_intensity": 19, "raman_active": false, "kinetic_energy": "O 94%", "motion": "stretches S–O"}, {"frequency_cm-1": 959, "symmetry": "Ag", "relative_intensity": null, "raman_active": true, "kinetic_energy": "O 95%", "motion": "stretches S–O"}, {"frequency_cm-1": 991, "symmetry": "Bu (⊥ b)", "relative_intensity": 85, "raman_active": false, "kinetic_energy": "O 57%, S 42%", "motion": "stretches S–O antisymmetrically"}, {"frequency_cm-1": 1021, "symmetry": "Bg", "relative_intensity": null, "raman_active": true, "kinetic_energy": "O 56%, S 43%", "motion": "stretches S–O antisymmetrically"}, {"frequency_cm-1": 1101, "symmetry": "Ag", "relative_intensity": null, "raman_active": true, "kinetic_energy": "O 59%, S 41%", "motion": "stretches S–O antisymmetrically"}, {"frequency_cm-1": 1106, "symmetry": "Au (∥ b)", "relative_intensity": 100, "raman_active": false, "kinetic_energy": "O 59%, S 41%", "motion": "stretches S–O antisymmetrically"}, {"frequency_cm-1": 1149, "symmetry": "Bu (⊥ b)", "relative_intensity": 86, "raman_active": false, "kinetic_energy": "O 57%, S 43%", "motion": "stretches S–O antisymmetrically"}, {"frequency_cm-1": 1191, "symmetry": "Bg", "relative_intensity": null, "raman_active": true, "kinetic_energy": "O 54%, S 46%", "motion": "stretches S–O antisymmetrically"}]}, "structure": {"cell": {"a": 6.784, "b": 8.517, "c": 6.839, "beta": 109.41}, "sites": [["Na", "4e", 0, 0.3508, 0.25], ["Cu", "4a", 0, 0, 0], ["S", "4e", 0, 0.6985, 0.25], ["O", "8f", 0.1148, 0.1982, 0.6453], ["O", "8f", 0.1488, 0.4006, 0.9059], ["F", "4e", 0, 0.0926, 0.25]], "relaxed_in": "r²SCAN", "starting_structure": "a calculated one from the Materials Project"}, "ground_state": {"method": "r²SCAN", "program": "dft", "energy_above_hull_meV_per_atom": 0, "magnetic_order": "antiferromagnetic"}, "notes_on_the_results": {"notes": ["The second strongest line, at 1149 cm⁻¹, is 86% as strong as the strongest, so a small error could make them change places.", "The Born charges, as means over directions and each element's atoms, are 1.16 for Na, 2.14 for Cu, 3.67 for S, −1.49 for O and −1.01 for F. A line's dipole needn't follow from the mean Born charges, since their principal values run from 1.62 to 2.54 for Cu, from −2.59 to −0.93 for O and from −1.65 to −0.62 for F.", "The polar mode at 38 cm⁻¹ is so soft that a small error in the forces would move it far.", "The remaining notes are on the crystal's structure and ground state.", "Without a U, the gap in r²SCAN of a compound with moments on an open d shell can be several times too narrow."]}, "run_times": {"this_property": ["r²SCAN finite-difference Γ-point phonons with their ground state (16 atoms, 100 k-points, spin-polarised): 7.0 min on 16 vCPUs (AMD EPYC).", "r²SCAN single point with Berry-phase polarisation, 28 runs (16 atoms, 180 k-points, spin-polarised): 9 to 37 s each on 16 vCPUs, summing to 12 min.", "HSE06 single point (16 atoms, 24 k-points, spin-polarised): 26 s on 16 vCPUs (AMD EPYC).", "HSE06 DFPT permittivity and Born charges with their ground state (16 atoms, 24 k-points, further k-points of its own for the field's response, spin-polarised): 7.0 min on 16 vCPUs (AMD EPYC).", "Together these used 7.1 vCPU-hours."]}}